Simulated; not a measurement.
{"formula": "Ag2Te", "space_group": "P2_1/c", "property": "relaxed structure and ground state", "method": {"name": "revPBE+D3", "program": "dft", "in_general": "The crystal is relaxed with density functional theory in a plane-wave PAW code, using revPBE+D3, with spin. That is revPBE, a GGA functional, with the D3(BJ) correction for dispersion forces. DFT starts from a learned potential's guess (PET-MAD or PET-OMat) where that lies near the starting structure, and from the starting structure too where the guess goes far. A few collinear magnetic orders are tried wherever a moment survives, and the relaxation keeps the starting symmetry unless such an order lowers it. All this is at 0 K, for perfectly ordered crystals, without zero-point energy, spin–orbit coupling or a Hubbard U."}, "values": {"volume_Å3_per_atom": 21.51, "density_g_per_cm3": 8.83, "formation_energy_eV_per_atom": -0.02, "band_gap_eV": 0.0, "magnetic_order": "none"}, "structure": {"cell": {"a": 7.96, "b": 4.345, "c": 8.978, "beta": 123.76}, "sites": [["Ag", "4e", 0.0273, 0.1427, 0.1525], ["Ag", "4e", 0.3296, 0.656, 0.3413], ["Te", "4e", 0.2798, 0.1464, 0.5389]], "relaxed_in": "revPBE+D3", "starting_structure": "a measured one from the Crystallography Open Database", "before_relaxation": {"space_group": "P2_1/c", "cell": {"a": 8.058, "b": 4.468, "c": 8.977, "beta": 123.03}, "sites": [["Ag", "4e", 0.0188, 0.1507, 0.1478], ["Ag", "4e", 0.3327, 0.6617, 0.337], ["Te", "4e", 0.2718, 0.1584, 0.5293]]}}, "measured": ["Measured at 295 K: a = 8.058 Å, b = 4.468 Å, c = 8.977 Å and β = 123.03° (Acta Crystallographica C, 1993; COD 2001429). The relaxed volume is 4.7% smaller. In the measured cell, the relaxed fractional coordinates put every atom within 0.10 Å of its measured place."], "notes_on_the_results": {"notes": ["Relaxed Ag₂Te: space group P2_1/c, 12 atoms in the primitive cell, 21.51 Å³ per atom, 8.83 g/cm³", "Neighbours: Ag1 has 6 Ag at 2.81 to 3.02 Å and 4 Te at 2.86 to 3.01 Å. Ag2 has 4 Te at 2.80 to 3.00 Å and 4 Ag at 2.87 to 3.02 Å. Te has 8 Ag at 2.80 to 3.01 Å.", "Formation energy: −0.020 eV per atom, from fcc Ag (space group Fm-3m) and trigonal Te (space group P3_121).", "Magnetism: no moments. No lower state came from starting with parallel spins.", "Band gap (revPBE+D3): none, as the valence and conduction bands overlap, by at least 0.10 eV. The density of states at the Fermi level, averaged over about 0.1 eV, is 0.04 per eV per atom."]}, "run_times": {"this_calculation": ["revPBE+D3 single point, 4 runs (12 atoms): from 16 s (120 k-points, light settings) to 40 s (120 k-points, spin-polarised, light settings) on 4 vCPUs, summing to 96 s.", "revPBE+D3 single point (12 atoms, 336 k-points): 6 s on 16 vCPUs (AMD EPYC).", "revPBE+D3 relaxation (12 atoms, 140 k-points, 8 steps): 36 s on 16 vCPUs (AMD EPYC).", "revPBE+D3 single point with band energies (12 atoms, 180 k-points, bands at 226 k-points): 14 s on 16 vCPUs (AMD EPYC).", "revPBE+D3 single point with band energies, 2 runs (12 atoms, 180 k-points): 39 s (bands at 23 k-points) and 40 s (bands at 32 k-points) on 4 vCPUs (Intel Xeon).", "s-dftd3, D3 dispersion energies at several volumes (12 atoms): 1 s on 4 vCPUs (AMD EPYC).", "Together these used 27 vCPU-minutes."]}}